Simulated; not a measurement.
{"formula": "Hf4IrGa3", "space_group": "Pmm2", "property": "Bader charges", "method": {"name": "r²SCAN, with Bader's analysis of the density", "program": "our DFT code", "known_error": "In our tests on over 100 crystals, our DFT code's and VASP's mean charges of an element differed by 0.01 e in the median, and by about 0.3 e at most, in perchlorates, where our DFT code's match a calculation with all the electrons."}, "notes": ["Sites are numbered by element in the order of the structure's list, and are given only where an element's atoms differ by 0.05 e or more.", "A Bader charge is not an oxidation state: in a salt it's usually smaller, and in an alloy it also counts how the atoms share the space.", "Our own script averages the atoms' charges, and gives any maximum of the density on a bond between two like atoms of a non-metal or metalloid to those atoms.", "Electrons between the atoms, as in an electride, count as an atom's unless the density has a maximum there.", "The values leave out spin–orbit coupling."], "structure": {"cell": {"a": 3.78, "b": 3.856, "c": 10.149}, "sites": [["Hf", "1a", 0, 0, 0], ["Hf", "1b", 0, 0.5, 0.2941], ["Hf", "1c", 0.5, 0, 0.5042], ["Hf", "1d", 0.5, 0.5, 0.7865], ["Ir", "1a", 0, 0, 0.7382], ["Ga", "1b", 0, 0.5, 0.5637], ["Ga", "1c", 0.5, 0, 0.2283], ["Ga", "1d", 0.5, 0.5, 0.0696]], "relaxed_in": "r²SCAN", "starting_structure": "a calculated one from the Alexandria database"}, "values": {"mean_charges_e": {"Hf": 1.5, "Ir": -2.19, "Ga": -1.26}, "charges_of_unlike_sites_e": {"Hf1": 1.52, "Hf2": 1.37, "Hf3": 1.42, "Hf4": 1.69, "Ga1": -1.14, "Ga2": -1.33, "Ga3": -1.33}, "mean_basin_volumes_Å3": {"Hf": 15.2, "Ir": 25.6, "Ga": 20.4}}, "ground_state": {"method": "r²SCAN", "program": "our DFT code", "energy_above_hull_meV_per_atom": 32, "magnetic_order": "none"}, "run_times": {"this_property": ["Our DFT code, r²SCAN single point with Bader charges (8 atoms, 616 k-points): 90 s on 4 vCPUs (AMD EPYC)."]}}